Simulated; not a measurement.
{"formula": "YMgGa", "space_group": "P-62m", "property": "electron–phonon coupling and superconductivity", "method": {"name": "An attempt at harmonic phonons and their coupling to the electrons by linear response in r²SCAN, without spin–orbit coupling, and then at the isotropic Eliashberg equations, with an assumed μ* of 0.13, the conventional value (arXiv:cond-mat/9604124), which we take at the phonons' root mean square energy", "program": "dft"}, "notes": ["The DFT code relaxed the crystal again in r²SCAN, where its volume is the same. Linear response gave its harmonic phonons and their coupling to the electrons, on a mesh that stands for a supercell 13 Å wide. The electrons' smearing of 0.4 eV, with which the phonons were calculated, can hide a weak charge-density wave. For the sums over the Fermi surface, the phonons and their coupling were interpolated onto a much denser mesh."], "caution": "Some of these results are doubtful; see the notes after them.", "values": {"electron_phonon_coupling_lambda": null, "superconducting_temperature_K": null}, "structure": {"cell": {"a": 7.269, "c": 4.425}, "sites": [["Y", "3f", 0.426, 0, 0], ["Mg", "3g", 0.757, 0, 0.5], ["Ga", "1a", 0, 0, 0], ["Ga", "2d", "1/3", "2/3", 0.5]], "relaxed_in": "r²SCAN", "starting_structure": "a measured one from the Crystallography Open Database"}, "ground_state": {"method": "r²SCAN", "program": "dft", "energy_above_hull_meV_per_atom": 0, "magnetic_order": "none"}, "notes_on_the_results": {"notes": ["No value is given. It is a semimetal or a poor metal, with a plasma energy of 1.5 eV in r²SCAN, whose few carriers depend too much on the functional and the mesh.", "The run's numbers follow all the same. They may be far off.", "Coupling: λ = 0.07, with 0.10 states per eV per atom at r²SCAN's Fermi level. The density of states is averaged over much less than 0.1 eV, and a mean over that range differs from it. The phonons that couple have a logarithmic mean of 15.1 meV and a root mean square of 17.6 meV, so λ⟨ω²⟩ = 21 meV². That product goes inversely as the mass of the atoms that move, so it weighs light atoms most, and compares the strength of scattering only between crystals of like masses. The highest phonon is 37.2 meV.", "Phonons under 17.4 meV give half of λ. By wavevector, the 8% of the zone that couples most strongly gives half. The three lowest of the 27 branches give 17%. By the atoms that move, Y gives 0.03, Mg gives 0.01 and Ga gives 0.03.", "Transition: the isotropic Eliashberg equations give none down to 0.1 K with an assumed repulsion of μ* = 0.13, or even 0.10.", "The coupling makes the electrons 1 + λ = 1.07 times as heavy, and with that their heat capacity over the temperature is γ = 0.72 mJ/(mol K²) per formula unit. The bands alone give a plasma energy of E = 1.5 eV and a Fermi speed of v = 0.44 × 10⁶ m/s, in the mean over directions. With no isotropic transition, no gap, penetration depth or coherence length is given.", "With an eighth of the points on the mesh for the Fermi surface, λ comes out 14% higher. The density of states on the mesh for the Fermi surface is 16% below the converged one, so λ is probably about as much too low. The figure that is given for the states at the Fermi level is the converged one, and not the mesh's. The phonons' own mesh wasn't refined. At q = (0, 0, 0.5) and q = (0.5, 0, 0.5) in the reciprocal axes of the cell that is given, where a distortion would double the primitive cell, the phonons are merely interpolated, so an instability there could be missed."], "on_the_method": {"known_error": "In our tests on 39 superconductors it gave 0.3 to 5.5 times the measured transition temperature, and typically 1.3 times, on 20 its λ was typically 1.5 times the value inferred from experiment, and a few metals that hardly superconduct, or don't, got transitions of up to 12 K. Those runs had passed the checks that this one failed."}}, "run_times": {"this_property": ["r²SCAN single point, 2 runs (9 atoms): 6 s (80 k-points) and 17 s (539 k-points) on 4 vCPUs (AMD EPYC).", "r²SCAN relaxation (9 atoms, 225 k-points, 3 steps): 12 s on 4 vCPUs (AMD EPYC).", "r²SCAN DFPT electron–phonon coupling with its ground state, Boltzmann resistivity and Eliashberg equations (9 atoms, 324 k-points, 12-point q-mesh, 2,592-point fine k- and q-mesh): 48 min on 60 vCPUs (Intel Xeon).", "Together these used 48 vCPU-hours."]}}